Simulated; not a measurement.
{"material": "P4/mmm PdHg(110) on P6/mmm ThIr₅(10-10)", "family": "joints between two conductors", "design": {"substrate": "ThIr5", "film": "PdHg", "fit": 1}, "method": "One abrupt interface between two stoichiometric slabs in vacuum, at 0 K, with the film strained to the substrate. Indices are on the axes of each space group's standard setting. Each crystal was relaxed beforehand in r²SCAN+rVV10 in VASP. The learned potential PET-MAD ranked its faces and endings, and with D3 chose the arrangement, and but for magnetic metals and some other magnets set the film's thinning and inner displacements and each slab's far face, which DFT holds as they are. r²SCAN+rVV10 in our DFT code (PAW, 480 eV, dipole correction) relaxed up to 6 Å on each side of the interface, and the same atoms of each slab alone, for up to three pairs of endings. The values are those of the pair with the highest work of separation less the cost of its two cuts, which is the potential's less what the bare slabs gain in DFT.", "check_against_measurements": {"summary": "The works were compared with published values for 30 pairs. The 6 pairs of solid elements, whose values rest on estimated surface energies, were 0.27 J/m² off (root mean square), but the 24 of a metal on a carbide, nitride or boride, mostly measured as liquid drops and then raised by 28% (the median by which the solid metals' calculated surface energies exceed their liquids' measured surface tensions), were 1.3 J/m² too high on average, and their differences hardly beat predicting none (1.15 against 1.26 J/m²). The work functions of 41 faces, nearly all of elements, were 0.31 eV off, and 0.11 eV too low on average. Works between other compounds, and the distance, are unchecked. About a fifth of the library was added after this comparison: most of its magnets, ordered alloys and semimetals, every crystal of over 24 atoms, and those with Pr, Nd or a noble gas.", "properties": {"work of separation": {"bar": "missed, with an error in a change of 1.18 J/m², against a bar of 0.45 and 1.44 for predicting no change", "least_change_taken_as_resolved": "1.45 J/m²"}, "contact potential": {"bar": "missed, with an error in a change of 0.41 eV, against a bar of 0.30 and 0.82 for predicting no change", "least_change_taken_as_resolved": "0.45 eV"}}}, "warnings": ["Nothing tests how far the two crystals would react in time, or whether this interface could be grown. Other faces, endings or oxygen contents can give very different values."], "substrate": {"formula": "ThIr5", "space_group": "P6/mmm", "lattice_lengths_A": [5.281, 5.281, 4.333], "face": "(10-10)", "cells_in_the_ending": 1, "outer_planes_before_relaxing": "ThIr, Ir at 1.5 Å, Ir₂ at 2.3 Å", "on_the_relaxed_bare_face": "each element's outermost atom lies at a depth of 0.0 Å for Ir and 0.3 Å for Th", "bare_work_function_eV": 3.54}, "film": {"formula": "PdHg", "space_group": "P4/mmm", "lattice_lengths_A": [3.03, 3.03, 3.791], "face": "(110)", "cells_in_the_ending": 1, "outer_planes_before_relaxing": "PdHg, PdHg at 2.1 Å", "on_the_relaxed_bare_face": "each element's outermost atom lies at a depth of 0.0 Å for Hg and 0.3 Å for Pd", "note": "The lattice lengths are the unstrained crystal's, and the bare levels the strained film's.", "bare_work_function_eV": 4.52}, "fit": "4 cells of PdHg(110) on 3 of ThIr₅(10-10), with [1-10] along [0001], in 68.6 Å² and 102 atoms; the film is strained by +4.5% and +1.1% in the plane and −3.8% along its normal", "values": {"work_of_separation_J_per_m2": 2.83, "shortest_distance_across_A": 2.61, "contact_potential_eV": 0.98}, "standard_errors": {}, "definitions": {"work_of_separation_J_per_m2": "The energy to part the interface into two relaxed slabs, with the film still strained.", "shortest_distance_across_A": "The shortest distance between an atom of the substrate and one of the film.", "contact_potential_eV": "The film's work function less the substrate's, on the bare faces that join."}, "search": ["the learned potential PET-MAD, with D3's dispersion, relaxed 32 placings of 2 pairs of endings, and has a work of separation of 2.94 J/m² for this one", "ThIr₅ ends, before relaxing and in one cell of its face, in ThIr, Ir at 1.5 Å, Ir₂ at 2.3 Å", "PdHg ends, before relaxing and in one cell of its face, in PdHg, PdHg at 2.1 Å", "PdHg's (110) is (100) on the fcc-like axes that are often used for it"], "other_endings": ["in the same DFT with ThIr₅ ending in Ir, Ir₂ at 0.8 Å, Ir at 1.5 Å, which ranks 0.57 J/m² behind: contact potential −1.11 eV and work of separation 2.22 J/m², with a bare work function of 5.63 eV for ThIr₅ and Hg–Ir nearest across (its joined cell's furthest atom, of Ir, moved 1.02 Å)"], "bonding": "shortest distance across 2.61 Å (Hg–Ir, the film's atom first); contacts within 1.17 times their covalent radii and 0.7 Å of both atoms' shortest: Hg–Ir 5.8 per nm² at 2.61–2.85 Å, Pd–Th 7.3 per nm² at 2.80–3.43 Å, Pd–Ir 8.7 per nm² at 2.86–3.01 Å, Hg–Th 5.8 per nm² at 3.22–3.23 Å", "structure": {"cell_A": [[4.333, 0.0, 0.0], [0.0, 15.843, 0.0], [0.0, 0.0, 38.4]], "symbols": "Ir Ir Ir Ir Th Ir Ir Ir Ir Ir Th Ir Ir Ir Ir Ir Th Ir Ir Ir Ir Ir Th Ir Ir Ir Ir Ir Th Ir Ir Ir Ir Ir Th Ir Ir Ir Ir Ir Th Ir Ir Ir Ir Ir Th Ir Ir Ir Ir Ir Th Ir Pd Hg Pd Hg Pd Hg Pd Hg Pd Hg Pd Hg Pd Hg Pd Hg Pd Hg Pd Hg Pd Hg Pd Hg Pd Hg Pd Hg Pd Hg Pd Hg Pd Hg Pd Hg Pd Hg Pd Hg Pd Hg Pd Hg Pd Hg Pd Hg", "substrate_atoms": 54, "positions_from_the_learned_potential_A": [[0.0, 15.83, 7.03], [2.17, 1.24, 7.51], [2.17, 4.02, 7.51], [4.33, 2.63, 7.68], [4.31, 5.27, 9.83], [2.17, 2.64, 9.66], [0.0, 2.64, 11.18], [2.17, 3.96, 11.97], [2.17, 1.32, 11.97], [0.0, 5.28, 12.74], [4.28, 2.68, 14.23], [2.16, 5.28, 14.35], [4.33, 15.84, 15.62], [2.16, 1.4, 16.3], [2.16, 3.97, 16.78], [4.33, 2.6, 17.35], [4.32, 15.79, 18.48], [2.17, 2.18, 18.81], [0.0, 5.27, 7.03], [2.17, 6.53, 7.51], [2.17, 9.3, 7.51], [4.33, 7.91, 7.68], [4.31, 10.56, 9.83], [2.17, 7.92, 9.66], [0.0, 7.92, 11.18], [2.17, 9.24, 11.97], [2.17, 6.6, 11.97], [0.0, 10.56, 12.74], [4.3, 7.88, 14.23], [2.16, 10.73, 14.23], [4.33, 5.28, 15.78], [2.16, 6.59, 16.8], [2.16, 9.16, 16.3], [4.33, 7.95, 17.36], [4.32, 5.27, 18.61], [2.17, 8.39, 18.81], [0.0, 10.55, 7.03], [2.17, 11.81, 7.51], [2.17, 14.58, 7.51], [4.33, 13.19, 7.68], [4.31, 15.84, 9.83], [2.17, 13.2, 9.66], [0.0, 13.2, 11.18], [2.17, 14.52, 11.97], [2.17, 11.88, 11.97], [0.0, 15.84, 12.74], [4.31, 13.19, 14.24], [2.16, 15.67, 14.23], [4.33, 10.56, 15.64], [2.16, 11.87, 16.62], [2.16, 14.53, 16.6], [4.33, 13.2, 17.39], [4.32, 10.61, 18.49], [2.16, 13.21, 18.92], [2.15, 1.32, 31.04], [4.32, 3.3, 31.37], [4.32, 1.33, 29.14], [2.15, 3.3, 29.12], [2.15, 1.32, 27.09], [4.32, 3.3, 27.08], [4.32, 1.19, 25.03], [2.15, 3.23, 25.09], [2.15, 1.3, 22.92], [4.31, 3.18, 23.14], [4.32, 1.67, 20.77], [2.15, 3.58, 21.01], [2.15, 5.28, 31.04], [4.32, 7.26, 31.37], [4.32, 5.29, 29.14], [2.15, 7.26, 29.12], [2.15, 5.28, 27.09], [4.32, 7.26, 27.08], [4.32, 5.28, 25.11], [2.15, 7.34, 25.09], [2.15, 5.28, 23.23], [4.32, 7.39, 23.14], [4.31, 5.28, 21.39], [2.15, 6.98, 21.01], [2.15, 9.24, 31.04], [4.32, 11.22, 31.37], [4.32, 9.25, 29.14], [2.15, 11.22, 29.12], [2.15, 9.24, 27.09], [4.32, 11.23, 27.08], [4.32, 9.38, 25.03], [2.15, 11.3, 24.94], [2.15, 9.27, 22.91], [4.32, 11.23, 22.81], [4.32, 8.91, 20.78], [2.16, 11.08, 20.77], [2.15, 13.2, 31.04], [4.32, 15.18, 31.37], [4.32, 13.21, 29.14], [2.15, 15.19, 29.12], [2.15, 13.21, 27.09], [4.32, 15.19, 27.08], [4.32, 13.2, 24.94], [2.15, 15.11, 24.95], [2.16, 13.21, 22.78], [4.32, 15.18, 22.81], [4.33, 13.21, 20.68], [2.16, 15.34, 20.77]], "relaxed_positions_A": [[0.0, 15.83, 7.03], [2.17, 1.24, 7.51], [2.17, 4.02, 7.51], [4.33, 2.63, 7.68], [4.31, 5.27, 9.83], [2.17, 2.64, 9.66], [0.0, 2.64, 11.18], [2.17, 3.96, 11.97], [2.17, 1.32, 11.97], [0.0, 5.28, 12.74], [4.32, 2.69, 14.23], [2.16, 5.27, 14.38], [4.33, 15.89, 15.67], [2.16, 1.37, 16.42], [2.16, 3.95, 16.79], [4.33, 2.62, 17.41], [4.33, 15.77, 18.54], [2.16, 2.2, 18.9], [0.0, 5.27, 7.03], [2.17, 6.53, 7.51], [2.17, 9.3, 7.51], [4.33, 7.91, 7.68], [4.31, 10.56, 9.83], [2.17, 7.92, 9.66], [0.0, 7.92, 11.18], [2.17, 9.24, 11.97], [2.17, 6.6, 11.97], [0.0, 10.56, 12.74], [4.33, 7.87, 14.23], [2.17, 10.64, 14.26], [4.33, 5.28, 15.84], [2.16, 6.6, 16.8], [2.16, 9.17, 16.41], [4.33, 7.93, 17.4], [4.33, 5.27, 18.66], [2.16, 8.36, 18.89], [0.0, 10.55, 7.03], [2.17, 11.81, 7.51], [2.17, 14.58, 7.51], [4.33, 13.19, 7.68], [4.31, 15.84, 9.83], [2.17, 13.2, 9.66], [0.0, 13.2, 11.18], [2.17, 14.52, 11.97], [2.17, 11.88, 11.97], [0.0, 15.84, 12.74], [4.33, 13.2, 14.23], [2.16, 15.77, 14.26], [4.33, 10.51, 15.68], [2.16, 11.9, 16.57], [2.16, 14.48, 16.54], [4.33, 13.2, 17.34], [4.33, 10.62, 18.54], [2.16, 13.21, 18.92], [2.16, 1.32, 31.1], [4.33, 3.3, 31.43], [4.33, 1.33, 29.2], [2.16, 3.3, 29.19], [2.16, 1.32, 27.15], [4.32, 3.3, 27.15], [4.32, 1.21, 25.1], [2.16, 3.22, 25.16], [2.16, 1.28, 23.0], [4.32, 3.19, 23.21], [4.32, 1.61, 20.87], [2.15, 3.56, 21.12], [2.16, 5.28, 31.1], [4.33, 7.26, 31.43], [4.33, 5.29, 29.2], [2.16, 7.27, 29.19], [2.16, 5.28, 27.15], [4.32, 7.27, 27.15], [4.32, 5.28, 25.16], [2.16, 7.35, 25.16], [2.15, 5.28, 23.31], [4.32, 7.38, 23.21], [4.32, 5.28, 21.45], [2.15, 7.0, 21.12], [2.16, 9.25, 31.1], [4.33, 11.22, 31.43], [4.33, 9.25, 29.2], [2.16, 11.23, 29.19], [2.16, 9.25, 27.15], [4.32, 11.23, 27.15], [4.32, 9.36, 25.1], [2.16, 11.28, 25.04], [2.16, 9.29, 23.0], [4.32, 11.23, 22.91], [4.32, 8.96, 20.88], [2.16, 11.14, 20.87], [2.16, 13.21, 31.1], [4.33, 15.19, 31.43], [4.33, 13.21, 29.2], [2.16, 15.19, 29.19], [2.16, 13.21, 27.15], [4.32, 15.19, 27.15], [4.32, 13.21, 25.02], [2.16, 15.13, 25.04], [2.16, 13.21, 22.91], [4.33, 15.19, 22.91], [4.33, 13.21, 20.8], [2.16, 15.29, 20.87]], "largest_force_eV_per_A": 0.072}, "run_times": ["structure search with the learned potential PET-MAD and D3 (102 atoms): 174 s on 16 vCPUs (AMD EPYC).", "r²SCAN+rVV10 relaxation of a slab in our DFT code, 5 runs (48 to 102 atoms): 115 to 1,838 s each on 16 vCPUs (Intel Xeon).", "r²SCAN+rVV10 single point of a slab in our DFT code, 5 runs (48 to 102 atoms): 67 to 517 s each on 16 vCPUs (Intel Xeon)."]}